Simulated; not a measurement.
{"molecule": "NbCl4(OiPr)", "what": "The cross section and rate for the ionisation of tetrachloro(isopropoxo)niobium by electrons, with its polarisability, in the gas", "formula": "C3H7Cl4NbO", "ligands": {"OiPr": "isopropoxo"}, "about": "Each species is calculated as one molecule in vacuum, in its lowest form found. Molecules are chosen to fill series, and some have never been made.", "series": ["The ions of MCl4(OiPr), in the gas", "The ions of NbCl4X, in the gas"], "method": {"structure": "The lowest form found of the neutral, a singlet, from starts that the learned potential OrbMol-v2 proposed. It was relaxed in ωB97X-D3(BJ), in PySCF.", "cross_section": "The binary-encounter-Bethe (BEB) model of Kim and Rudd (Phys. Rev. A 50, 3954), a formula with no fitted constant, on the binding and kinetic energies of Hartree–Fock orbitals from PySCF 2.15.1. Those are in def2-TZVP. The level with the largest share (94%) of the orbital that ωB97X-D3(BJ)'s ion lacks is moved to ωB97M-V's vertical ionisation energy, as is any that lies above that, and the others keep Hartree–Fock's energies, which are often too deep. The rates depend strongly on those levels, so they're rougher than the peak. It's the total over all the ions that a collision gives, but leaves out excitation followed by autoionisation. Orbitals of like energies are listed together. Atoms beyond Ne have that basis uncontracted, and SBKJC core potentials, after Huo and Kim (Chem. Phys. Lett. 319, 576). Ionisation from those cores is left out.", "on_G₀W₀'s_levels": "The same sum, on ωB97X-D3(BJ)'s orbitals in that basis, with their binding energies from PySCF's G₀W₀ (density-fitted, by analytic continuation), and with no level moved. Each estimates a band of the photoelectron spectrum, without spin–orbit coupling, though beyond about 20 eV a real band often breaks up into satellites. Levels that DFT puts deeper than 40 eV only keep DFT's energies, and are marked so. A level's make-up is Löwdin's, in the free atoms' orbitals.", "dipole_and_polarisability": "ωB97M-V without its VV10 term, in PySCF, with all electrons in x2c-TZVPPall and diffuse functions. The polarisability is the electronic part alone, from the dipole in small static fields."}, "checks_against_measurements": ["On 1 measured peak cross section of a transition metal's compound, BEB on Hartree–Fock's levels is off by 0.30 Å² (2.0%), but that is too few to judge. BEB on G₀W₀'s levels is off by 9.7%.", "The rates, and the cross sections away from the peak, aren't checked.", "On 23 measured first photoelectron bands of transition metals' compounds (mostly closed shells), G₀W₀ is off by a mean of 0.25 eV (2.6%) and at most 0.7 eV, which passes the limit of 5% that was set beforehand. Their deeper levels aren't checked.", "On 16 measured polarisabilities (of hydrides, halides, three metallocenes and OsO4), ωB97M-V is off by a mean of 0.31 Å³ (3.6%), which passes the limit of 6% that was set beforehand, as do its trends. It had no case like this one, so this counts as unchecked."], "vertical_ionisation_energy_eV": {"ωB97M-V": 10.56, "PBE0-D3(BJ)": 10.25, "r²SCAN-D4": 9.98, "B2GP-PLYP-D3(BJ)": 10.41}, "Hartree–Fock_orbitals_[binding_eV,kinetic_eV,electrons]": [[11.7, 25.5, 2, "moved to the ionisation energy"], [11.9, 24.8, 2], [12.6, 38.9, 2], [12.7, 33.6, 4], [12.9, 24.3, 2], [13.6, 27.0, 4], [14.1, 25.2, 4], [14.2, 27.8, 2], [15.0, 30.3, 2], [15.1, 26.8, 6], [15.5, 29.4, 4], [16.0, 35.6, 2], [17.8, 38.5, 4], [19.4, 39.0, 2], [22.7, 43.1, 2], [26.2, 35.3, 2], [28.7, 26.0, 2], [29.2, 31.8, 2], [29.6, 16.4, 4], [30.1, 15.1, 2], [37.3, 71.5, 2], [50.8, 45.7, 6], [80.4, 31.3, 2], [306.6, 435.9, 6], [560.9, 794.4, 2]], "BEB_cross_section_Å²": {"12 eV": 0.199, "15 eV": 1.92, "20 eV": 7.52, "30 eV": 15.5, "50 eV": 22.4, "70 eV": 24.1, "100 eV": 23.6, "200 eV": 18.9, "500 eV": 11.1, "1000 eV": 6.73}, "its_peak": {"eV": 76, "Å²": 24.1}, "BEB_rate_coefficient_for_Maxwellian_electrons_m³_per_s": {"kT = 2 eV": {"value": 2.9e-16, "with_the_methods'_highest_and_lowest_ionisation_energies": [2.9e-16, 3.3e-16]}, "kT = 3 eV": {"value": 3.1e-15, "with_the_methods'_highest_and_lowest_ionisation_energies": [3.1e-15, 3.4e-15]}, "kT = 5 eV": {"value": 2.5e-14, "with_the_methods'_highest_and_lowest_ionisation_energies": [2.5e-14, 2.6e-14]}, "kT = 10 eV": {"value": 1.5e-13, "with_the_methods'_highest_and_lowest_ionisation_energies": [1.5e-13, 1.5e-13]}}, "on_G₀W₀'s_levels": {"G₀W₀_levels_[binding_eV,kinetic_eV,electrons,make-up]": [[10.8, 25.4, 4, "99% Cl 3p"], [11.3, 40.6, 4, "54% Cl 3p, 29% O 2p"], [11.6, 31.8, 2, "75% Cl 3p"], [11.8, 24.2, 2, "98% Cl 3p"], [12.5, 27.1, 4, "74% Cl 3p"], [12.9, 26.0, 4, "70% Cl 3p"], [13.3, 29.7, 2, "47% C 2p, 25% Cl 3p"], [13.7, 27.4, 6, "69% Cl 3p"], [13.8, 30.5, 2, "32% C 2p, 22% Cl 3p"], [14.4, 32.1, 2, "34% C 2p, 24% H 1s"], [14.5, 28.8, 2, "56% C 2p, 31% H 1s"], [14.5, 35.4, 2, "29% C 2p, 26% O 2p"], [15.8, 39.0, 2, "40% C 2p, 34% O 2p"], [16.4, 35.8, 2, "53% C 2p"], [17.5, 38.8, 2, "42% C 2p, 29% O 2p"], [20.2, 44.7, 2, "25% C 2s, 23% H 1s"], [23.2, 36.2, 2, "48% C 2s, 31% H 1s"], [24.3, 24.2, 2, "67% Cl 3s"], [24.7, 16.5, 4, "92% Cl 3s"], [25.1, 35.5, 2, "38% C 2s, 24% Cl 3s"], [25.2, 15.3, 2, "84% Cl 3s"], [31.3, 71.3, 2, "62% O 2s"], [45.0, 45.4, 6, "97% Nb 4p", "DFT's"], [70.2, 31.3, 2, "97% Nb 4s", "DFT's"], [280.7, 435.5, 6, "99% C 1s", "DFT's"], [524.6, 793.7, 2, "100% O 1s", "DFT's"]], "BEB_cross_section_Å²": {"12 eV": 0.456, "15 eV": 3.62, "20 eV": 10.3, "30 eV": 19.5, "50 eV": 26.8, "70 eV": 28.2, "100 eV": 27.3, "200 eV": 21.5, "500 eV": 12.5, "1000 eV": 7.54}, "its_peak": {"eV": 72, "Å²": 28.2}, "BEB_rate_coefficient_for_Maxwellian_electrons_m³_per_s": {"kT = 2 eV": 4.9e-16, "kT = 3 eV": 4.8e-15, "kT = 5 eV": 3.5e-14, "kT = 10 eV": 1.9e-13}, "agreement": "Its first level, at 10.73 eV, is 2% above ωB97M-V's vertical ionisation energy without its spin–orbit shift. Its peak is 17% above that on Hartree–Fock's levels, and its rate at kT = 3 eV is 53% above theirs."}, "in_ωB97M-V": {"dipole_moment_D": 4.84, "mean_polarisability_Å³": 22.1}, "atoms_in_ωB97X-D3(BJ)_Å": "Nb 0.000 0.000 0.000; Cl 0.424 2.177 0.721; Cl 0.908 -0.853 1.898; Cl -2.214 0.631 -0.105; Cl 1.392 0.257 -1.775; C -1.193 -3.037 -2.403; C -1.539 -2.612 -0.984; C -1.525 -3.750 0.025; O -0.599 -1.624 -0.567; H -1.939 -3.759 -2.769; H -0.201 -3.514 -2.432; H -1.187 -2.169 -3.078; H -2.519 -2.102 -0.969; H -0.538 -4.239 0.041; H -1.749 -3.376 1.035; H -2.284 -4.499 -0.246", "run_times": ["ωB97X-D3(BJ) relaxations of a neutral species, with its vibrations, and its single points in four functionals and with spin–orbit coupling, and its ions at that structure, its Hartree–Fock orbitals and its dipole in small fields, in PySCF (16 atoms): 2,096 s on 8 vCPUs (AMD EPYC).", "ωB97X-D3(BJ) single points of a neutral and its cation, with the neutral's Hartree–Fock orbitals and G0W0 levels, in PySCF (16 atoms): 368 s on 8 vCPUs (AMD EPYC)."]}